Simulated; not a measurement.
{"formula": "BaMnIrP2", "space_group": "I-4m2", "property": "magnetic moments under pressure", "method": {"name": "r²SCAN, from cells of slightly less and more volume with the shape and atoms relaxed, at 0 K", "program": "dft", "known_error": "In our tests of r²SCAN on three strongly magnetic metals, the net moment's fall with pressure was within 12% of the measured one in two of them, but three times too small in YFe₂, and in 29 crystals whose d ln m/d ln V was 1 or more, another meta-GGA found no magnetic order in half, and typically differed by a factor of two in the rest."}, "notes": ["The values leave out spin–orbit coupling.", "The remaining notes are on the crystal's structure and ground state.", "r²SCAN can give a metal moments that are too large, or that the real one lacks, and can choose the wrong order."], "structure": {"cell": {"a": 3.975, "c": 12.633}, "sites": [["Ba", "2a", 0, 0, 0], ["Mn", "2c", 0, 0.5, 0.25], ["Ir", "2d", 0, 0.5, 0.75], ["P", "4e", 0, 0, 0.3493]], "relaxed_in": "r²SCAN", "starting_structure": "a calculated one from the Open Quantum Materials Database"}, "values": {"log_moment_slope_with_log_volume": 1.16, "hydrostatic_bulk_modulus_GPa": 72.0}, "ground_state": {"method": "r²SCAN", "program": "dft", "energy_above_hull_meV_per_atom": 70, "magnetic_order": "antiferromagnetic"}, "notes_on_the_results": {"notes": ["With 2% less and more volume (steps of 0.02 in ln V), and the shape and atoms relaxed, in the same magnetic order, the pressure changes by +1.48 and −1.40 GPa, which is a bulk modulus of 72.0 GPa. Each 1% of volume changes a by 0.38% and c by 0.24%.", "The integral of the spin density's size, which is 0.75 μB per atom, changes by −2.52% when squeezed and by +2.13% when stretched, so d ln m/d ln V is 1.16."]}, "run_times": {"this_property": ["r²SCAN relaxation in a fixed cell, 8 runs (10 atoms, 504 k-points, spin-polarised): from 12 s (1 step) to 3.1 min (3 steps) on 16 vCPUs, summing to 7.5 min."]}}